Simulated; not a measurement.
{"subject": "A step of wet etching: the Hf–O bond of Hf(OH)₃–OAl(OH)₂(H₂O), attacked in water by HF with H₃O⁺, with 3 further water molecules", "context": "The cluster is a free molecule that stands for one site of doped or mixed HfO₂, with no lattice to hold it. A metal starts with at most four neighbours here, fewer than it has in many solids, and so may react far more easily than its film. Its levels include its uptake of water, which is taken to be fast, so they aren't like for like with a nonmetal's. It can take up only the case's own few waters, which it shares with any second metal, so it may still have too few. The etchant is met in acidified HF. Clusters and etchants are crossed systematically, so this needn't be a workable etch, and one step's rate isn't a film's etch rate.", "cluster_smiles": "[OH][Al]([OH])(<-[OH2])[O:2][Hf:1]([OH])([OH])[OH]", "etchant_smiles": "[FH:3].[OH3+]", "numbered_atoms": "1 is the centre, 2 leaves it, and 3 or an atom like it attacks. Protons on N, O, S and halogens are free to move, so the names are of the starting forms.", "total_charge": 1, "method": {"search": "A learned potential (OrbMol-v2), with a correction for the solvent that we fitted to DFT, searched at random for the complexes, intermediates and saddles, with protons passing directly or by way of the other molecules. It kept only paths on which the named etchant breaks the named bond, though a water may bind the centre too, and which leave the cluster's other bonds whole. So an attack by another of the molecules, on another bond or on a capping group may be faster. It also left out structures with a further bridge to a metal, which can be much lower. Most of that search ran on a quicker network that we taught to copy the potential, which then refined the lowest. A second search tried more of the waters on each metal, and other ways of sharing them and their protons, at the minima and saddles of the likelier paths, and a third did so again at those that then seemed to decide the barrier. DFT converged those that seemed clearly lower, and ωB97M-V chose among them. B3LYP-D4 binds each of a metal's ligands about 10 kJ/mol more weakly than ωB97M-V. That, and its liking for H₃O⁺, were then allowed for in choosing those forms, the paths and the side wells. All structures are closed shells, so no path by way of radicals, or of the solid's own electrons and holes, was searched.", "structures_and_vibrations": "B3LYP-D4 in PySCF, in a C-PCM continuum of water with SMD's radii (but at least 2 Å for metals), then converged the lowest candidates, followed each saddle downhill to both its ends by relaxations in short steps, and gave the vibrations, by differences of its forces. Its basis is def2-SVP on H to F, and def2-TZVP on heavier atoms without the main groups' f functions, with diffuse functions on N, chalcogens and halogens. Every structure, vibration and energy here is from DFT or beyond. ", "energies": "Final energies are single points by PySCF, in the def2-TZVPD basis with density fitting, in SMD's continuum of water at 25 °C, with SMD18's radii for Br and I and at least 2 Å for each metal. Elements past Kr have def2's scalar-relativistic core potentials, and there is no other relativity, no spin–orbit coupling and no counterpoise correction. The second continuum is C-PCM, with 1.2 times the van der Waals radii (1.32 Å for H, and at least 2.4 Å for metals) and no surface tensions. The values in a vacuum are on the same structures. There most ions with two or more negative charges don't bind their last electrons, which only the basis holds in. CCSD(T) is a composite estimate of its basis limit in a vacuum, with ωB97M-V's solvation energy added: Hartree–Fock in quadruple zeta, MP2's correlation extrapolated from triple and quadruple zeta (both by PySCF), and Psi4's DLPNO-CCSD(T) less its local MP2 in triple zeta, with its normal cut-offs, but for a tight one on pairs and looser ones on triples. The bases are jun-cc-pV(n+d)Z for H, B to F and Al to Cl, cc-pwCVnZ for the d block, and aug-cc-pwCVnZ less its highest diffuse shell for the heavier p block, with core potentials from Cu on. The d block's outer cores and the heavier p block's d shells are correlated, and other cores are frozen. On 14 small reactions of ours, the local approximation was 0.014 eV (0.6% of their mean size) from canonical CCSD(T) on average, and at most 0.04 eV (3%), and bound every complex a little too weakly.", "charges_and_bond_orders": "Charges, Wiberg's bond orders (both in intrinsic atomic orbitals) and frontier levels are ωB97M-V's in SMD. Atoms are numbered by their lines in that point's own structure, and angles are in degrees.", "free_energies": "A free energy adds to each method's energy the zero-point and thermal terms of a rigid rotor and harmonic oscillator, with Grimme's free-rotor entropy for soft modes, at 1 mol/L. Each state is the lowest arrangement that was found for it, with no symmetry number or entropy of conformers, so values are for one bond. Changes of conformer and of hydrogen bonds, the moves of protons away from an intermediate's centre or within the reactants' and products' complexes, and a metal's uptake of water are all taken to be fast.", "barriers_and_rates": "The barrier is the largest rise in free energy along the path, from the separate reactants, their complex, or any intermediate that is reached before that rise's top. B3LYP-D4, with estimated thermal terms, judges which minima off the path are so reached. But where such a minimum seemed deep enough to raise the barrier, and its way in lay within about 30 kJ/mol of that top, ωB97M-V at 25 °C settles it for all methods. Every method's barrier is along the path that is lowest by ωB97M-V, which needn't be its own lowest. Rates are Eyring's, with no tunnelling or recrossing. The continuum is that of pure water at 25 °C at every temperature, which is a rough stand-in for a hot or concentrated bath, and its own entropy is counted in the energy. Bringing molecules together costs a gas's entropy here, so a barrier from the separate reactants probably grows too fast with temperature, by roughly 15 kJ/mol in 100 K, and these rates give no reliable activation energy."}, "known_errors": "These calculations missed their check against measurements, in every method. On 31 measured rates of molecules in water, ωB97M-V's barriers are 13 kJ/mol (17%) off on average, which is over a hundredfold in rate. It orders 49 of 53 clearly different pairs of molecules' rates rightly, but its differences are about as far off as the measured ones are large. Against 19 etch rates of Si, Ge and their compounds, each taken as one site's barrier, it's 27 kJ/mol (30%) off, and orders only 16 of 21 clear pairs rightly, so it doesn't predict selectivities. Its 22 activation energies are 30 kJ/mol (51%) too low on average. No molecule tested an oxidation, fluoride's attack on Si, or any bond of Si or Ge but Si–O, and nothing tested HfO₂, ZrO₂, a low-k film or any III–V compound but AlN. For metals, ωB97M-V's barriers are 15 kJ/mol (29%) too low on average for eight exchanges on dissolved Al and Ga. Against nine etch rates of metals' oxides they are 44 (54%) too low, and order only 8 of 14 clear pairs rightly. In our own tests, three new searches in place of the one, with an earlier and less thorough way of following them up, moved 102 barriers by 4 kJ/mol (6%) on average, 13 of them by over 10, and by at most 26. Converging and vibrating the structures again in a triple-zeta basis on every atom moved 21 smaller cases' barriers by 1.2 kJ/mol (1.4%) on average, and by at most 4. The forces leave out the grid's response. Adding it, on a finer grid, moved 34 structures' free energies by 0.3 kJ/mol on average (0.4% of a typical barrier), and by at most 3.", "separate_reactants": {"about": "The zero of every level is the cluster alone at 1 mol/L, and the etchant together with its waters at 1 mol/L, each in the continuum. That leaves out the coming together of HF and H₃O⁺ from a dilute bath, whose free energy is +21 kJ/mol by ωB97M-V at 1 mol/L, from three waters round each. Its metal has taken up no more water there, so the other levels include any that it then binds.", "cluster": {"centre": "Hf6", "centre's_charge": 1.89, "centre's_neighbours": [{"atoms": "Hf6–O5", "group": "O(Al), which leaves", "length_ang": 1.938, "bond_order": 1.0, "charge": -0.97, "hydrogen_bonds_accepted": 0}, {"atoms": "Hf6–O7", "group": "OH", "length_ang": 2.0, "bond_order": 0.85, "charge": -0.88, "hydrogen_bonds_accepted": 0, "angle_from_the_leaving_atom": 112}, {"atoms": "Hf6–O8", "group": "OH", "length_ang": 2.037, "bond_order": 0.72, "charge": -0.85, "hydrogen_bonds_accepted": 1, "angle_from_the_leaving_atom": 97}, {"atoms": "Hf6–O9", "group": "OH", "length_ang": 1.994, "bond_order": 0.88, "charge": -0.87, "hydrogen_bonds_accepted": 0, "angle_from_the_leaving_atom": 113}], "highest_filled_eV": -10.752, "lowest_empty_eV": 0.445}, "etchant_with_its_waters": {"molecules": "HF + H₃O⁺ + 3 H₂O", "highest_filled_eV": -12.274, "imaginary_modes_counted_as_real_per_cm": ["30i"]}}, "mechanism": "binding first: the metal takes a new group, beside its waters or in place of one, and the bond breaks afterwards", "lowest_path_found": [{"point": "the reactants' complex", "molecules": "AlHfH₁₇O₁₁²⁺ + F⁻", "free_energy_at_25_C_kJ_per_mol": {"ωB97M-V": -127.9, "PBE0-D3(BJ)": -98.1, "r²SCAN-D4": -118.0, "LC-ωPBE-D3(BJ)": -122.8, "ωB97M-V in C-PCM": -162.4}, "energy_without_thermal_terms_by_ωB97M-V_kJ_per_mol": -212.1, "centre": "Hf6", "centre's_charge": 1.72, "centre's_neighbours": [{"atoms": "Hf6–O5", "group": "OH(Al), which leaves", "length_ang": 2.18, "bond_order": 0.43, "charge": -0.85, "hydrogen_bonds_accepted": 0}, {"atoms": "Hf6–O7", "group": "OH", "length_ang": 2.02, "bond_order": 0.82, "charge": -0.88, "hydrogen_bonds_accepted": 0, "angle_from_the_leaving_atom": 89}, {"atoms": "Hf6–O8", "group": "OH₂", "length_ang": 2.249, "bond_order": 0.38, "charge": -0.73, "hydrogen_bonds_accepted": 0, "angle_from_the_leaving_atom": 78}, {"atoms": "Hf6–O9", "group": "OH", "length_ang": 2.066, "bond_order": 0.68, "charge": -0.84, "hydrogen_bonds_accepted": 1, "angle_from_the_leaving_atom": 83}, {"atoms": "Hf6–O11", "group": "OH₂", "length_ang": 2.275, "bond_order": 0.34, "charge": -0.74, "hydrogen_bonds_accepted": 0, "angle_from_the_leaving_atom": 84}, {"atoms": "Hf6–O12", "group": "OH", "length_ang": 1.964, "bond_order": 0.98, "charge": -0.8, "hydrogen_bonds_accepted": 0, "angle_from_the_leaving_atom": 170}]}, {"point": "saddle 1", "what": "Between the two ends of its descents, Hf6–F10 forms.", "unstable_mode_per_cm": "91i", "that_mode_mostly_changes": ["Hf6–F10"], "free_energy_at_25_C_kJ_per_mol": {"ωB97M-V": -81.8, "PBE0-D3(BJ)": -51.2, "r²SCAN-D4": -71.1, "LC-ωPBE-D3(BJ)": -71.7, "ωB97M-V in C-PCM": -108.0}, "energy_without_thermal_terms_by_ωB97M-V_kJ_per_mol": -182.9, "centre": "Hf6", "centre's_charge": 1.8, "centre's_neighbours": [{"atoms": "Hf6–O5", "group": "OH(Al), which leaves", "length_ang": 2.17, "bond_order": 0.45, "charge": -0.86, "hydrogen_bonds_accepted": 0}, {"atoms": "Hf6–O4", "group": "OH₂", "length_ang": 2.25, "bond_order": 0.39, "charge": -0.7, "hydrogen_bonds_accepted": 0, "angle_from_the_leaving_atom": 84}, {"atoms": "Hf6–O7", "group": "OH₂", "length_ang": 2.264, "bond_order": 0.39, "charge": -0.68, "hydrogen_bonds_accepted": 0, "angle_from_the_leaving_atom": 82}, {"atoms": "Hf6–O8", "group": "OH₂", "length_ang": 2.266, "bond_order": 0.38, "charge": -0.69, "hydrogen_bonds_accepted": 0, "angle_from_the_leaving_atom": 117}, {"atoms": "Hf6–O9", "group": "OH₂", "length_ang": 2.26, "bond_order": 0.39, "charge": -0.69, "hydrogen_bonds_accepted": 0, "angle_from_the_leaving_atom": 79}, {"atoms": "Hf6–F10", "group": "F", "length_ang": 2.856, "bond_order": 0.1, "charge": -0.72, "hydrogen_bonds_accepted": 3, "angle_from_the_leaving_atom": 61}, {"atoms": "Hf6–O11", "group": "OH", "length_ang": 1.964, "bond_order": 0.98, "charge": -0.79, "hydrogen_bonds_accepted": 0, "angle_from_the_leaving_atom": 159}, {"atoms": "Hf6–O12", "group": "OH₂", "length_ang": 2.208, "bond_order": 0.43, "charge": -0.69, "hydrogen_bonds_accepted": 0, "angle_from_the_leaving_atom": 84}]}, {"point": "intermediate 1", "what": "an intermediate with the bond whole, and a new group other than water on the metal", "molecules": "AlHfH₁₁O₈F⁺ + 3 H₂O", "free_energy_at_25_C_kJ_per_mol": {"ωB97M-V": -151.1, "PBE0-D3(BJ)": -132.0, "r²SCAN-D4": -139.1, "LC-ωPBE-D3(BJ)": -146.8, "ωB97M-V in C-PCM": -181.5}, "energy_without_thermal_terms_by_ωB97M-V_kJ_per_mol": -235.6, "centre": "Hf6", "centre's_charge": 1.83, "centre's_neighbours": [{"atoms": "Hf6–O5", "group": "OH(Al), which leaves", "length_ang": 2.183, "bond_order": 0.42, "charge": -0.85, "hydrogen_bonds_accepted": 0}, {"atoms": "Hf6–O7", "group": "OH", "length_ang": 1.938, "bond_order": 1.05, "charge": -0.77, "hydrogen_bonds_accepted": 0, "angle_from_the_leaving_atom": 175}, {"atoms": "Hf6–O8", "group": "OH₂", "length_ang": 2.224, "bond_order": 0.4, "charge": -0.73, "hydrogen_bonds_accepted": 0, "angle_from_the_leaving_atom": 86}, {"atoms": "Hf6–O9", "group": "OH₂", "length_ang": 2.184, "bond_order": 0.45, "charge": -0.71, "hydrogen_bonds_accepted": 0, "angle_from_the_leaving_atom": 87}, {"atoms": "Hf6–F10", "group": "F", "length_ang": 1.981, "bond_order": 0.7, "charge": -0.56, "hydrogen_bonds_accepted": 0, "angle_from_the_leaving_atom": 85}, {"atoms": "Hf6–O11", "group": "OH₂", "length_ang": 2.17, "bond_order": 0.47, "charge": -0.69, "hydrogen_bonds_accepted": 0, "angle_from_the_leaving_atom": 82}]}, {"point": "saddle 2", "what": "Between the two ends of its descents, Hf6–O5 breaks.", "unstable_mode_per_cm": "104i", "that_mode_mostly_changes": ["O5–Hf6"], "free_energy_at_25_C_kJ_per_mol": {"ωB97M-V": -112.7, "PBE0-D3(BJ)": -91.9, "r²SCAN-D4": -106.4, "LC-ωPBE-D3(BJ)": -106.1, "ωB97M-V in C-PCM": -133.1}, "energy_without_thermal_terms_by_ωB97M-V_kJ_per_mol": -204.3, "centre": "Hf6", "centre's_charge": 1.85, "centre's_neighbours": [{"atoms": "Hf6–O5", "group": "OH(Al), which leaves", "length_ang": 2.988, "bond_order": 0.1, "charge": -0.9, "hydrogen_bonds_accepted": 1}, {"atoms": "Hf6–O7", "group": "OH₂", "length_ang": 2.189, "bond_order": 0.46, "charge": -0.68, "hydrogen_bonds_accepted": 0, "angle_from_the_leaving_atom": 143}, {"atoms": "Hf6–O8", "group": "OH₂", "length_ang": 2.19, "bond_order": 0.43, "charge": -0.71, "hydrogen_bonds_accepted": 0, "angle_from_the_leaving_atom": 77}, {"atoms": "Hf6–O9", "group": "OH₂", "length_ang": 2.218, "bond_order": 0.41, "charge": -0.7, "hydrogen_bonds_accepted": 0, "angle_from_the_leaving_atom": 55}, {"atoms": "Hf6–F10", "group": "F", "length_ang": 1.974, "bond_order": 0.73, "charge": -0.55, "hydrogen_bonds_accepted": 0, "angle_from_the_leaving_atom": 138}, {"atoms": "Hf6–O11", "group": "OH₂", "length_ang": 2.242, "bond_order": 0.38, "charge": -0.7, "hydrogen_bonds_accepted": 0, "angle_from_the_leaving_atom": 70}, {"atoms": "Hf6–O12", "group": "OH", "length_ang": 1.967, "bond_order": 0.95, "charge": -0.81, "hydrogen_bonds_accepted": 0, "angle_from_the_leaving_atom": 82}]}, {"point": "the products' complex", "molecules": "HfH₉O₅F²⁺ + AlH₄O₄⁻ + 2 H₂O", "free_energy_at_25_C_kJ_per_mol": {"ωB97M-V": -142.1, "PBE0-D3(BJ)": -125.7, "r²SCAN-D4": -136.1, "LC-ωPBE-D3(BJ)": -139.6, "ωB97M-V in C-PCM": -168.0}, "energy_without_thermal_terms_by_ωB97M-V_kJ_per_mol": -223.0, "centre": "Hf6", "centre's_charge": 1.82, "centre's_neighbours": [{"atoms": "Hf6–O5", "group": "OH(Al), which leaves", "length_ang": 4.102, "bond_order": 0, "charge": -0.9, "hydrogen_bonds_accepted": 1}, {"atoms": "Hf6–O7", "group": "OH₂", "length_ang": 2.182, "bond_order": 0.45, "charge": -0.7, "hydrogen_bonds_accepted": 0}, {"atoms": "Hf6–O8", "group": "OH₂", "length_ang": 2.197, "bond_order": 0.42, "charge": -0.73, "hydrogen_bonds_accepted": 0}, {"atoms": "Hf6–O9", "group": "OH₂", "length_ang": 2.154, "bond_order": 0.49, "charge": -0.7, "hydrogen_bonds_accepted": 0}, {"atoms": "Hf6–F10", "group": "F", "length_ang": 1.981, "bond_order": 0.7, "charge": -0.57, "hydrogen_bonds_accepted": 0}, {"atoms": "Hf6–O11", "group": "OH₂", "length_ang": 2.232, "bond_order": 0.38, "charge": -0.7, "hydrogen_bonds_accepted": 0}, {"atoms": "Hf6–O12", "group": "OH", "length_ang": 1.931, "bond_order": 1.06, "charge": -0.77, "hydrogen_bonds_accepted": 0}]}], "barrier": {"at_25_C_kJ_per_mol": {"ωB97M-V": 46.1, "PBE0-D3(BJ)": 46.9, "r²SCAN-D4": 46.9, "LC-ωPBE-D3(BJ)": 51.1, "ωB97M-V in C-PCM": 54.4}, "range_over_the_methods_kJ_per_mol": 8.3, "that_range_as_percent_of_ωB97M-V's_barrier": 18, "by_ωB97M-V_it_runs": "from the reactants' complex to saddle 1", "its_parts_by_ωB97M-V_kJ_per_mol": {"energy_in_a_vacuum": -27.0, "the_continuum": 56.1, "zero_point_energy": 11.2, "thermal_enthalpy": -5.4, "minus_T_times_entropy": 11.2}, "the_same_rise_by_the_structures'_B3LYP-D4_kJ_per_mol": 48.0}, "rates": [{"celsius": 25, "barrier_by_ωB97M-V_kJ_per_mol": 46.1, "log10_of_the_rate_per_second_with_1_mol_per_L_of_etchant_with_its_parts_together": {"ωB97M-V": 4.7, "PBE0-D3(BJ)": 4.6, "r²SCAN-D4": 4.6, "LC-ωPBE-D3(BJ)": 3.8, "ωB97M-V in C-PCM": 3.3}}, {"celsius": 80, "barrier_by_ωB97M-V_kJ_per_mol": 48.0, "log10_of_the_rate_per_second_with_1_mol_per_L_of_etchant_with_its_parts_together": {"ωB97M-V": 5.8, "PBE0-D3(BJ)": 5.6, "r²SCAN-D4": 5.6, "LC-ωPBE-D3(BJ)": 5.0, "ωB97M-V in C-PCM": 4.5}}], "other_minima": [{"point": "intermediate 2", "what": "an intermediate with the bond whole, and a new group other than water on the metal", "molecules": "AlHfH₁₁O₈F⁺ + 3 H₂O", "free_energy_at_25_C_kJ_per_mol": {"ωB97M-V": -148.1, "PBE0-D3(BJ)": -130.4, "r²SCAN-D4": -138.7, "LC-ωPBE-D3(BJ)": -142.5, "ωB97M-V in C-PCM": -179.1}, "energy_without_thermal_terms_by_ωB97M-V_kJ_per_mol": -228.2, "centre": "Hf6", "centre's_charge": 1.83, "centre's_neighbours": [{"atoms": "Hf6–O5", "group": "O(Al), which leaves", "length_ang": 1.912, "bond_order": 1.11, "charge": -0.91, "hydrogen_bonds_accepted": 0}, {"atoms": "Hf6–O7", "group": "OH₂", "length_ang": 2.278, "bond_order": 0.35, "charge": -0.7, "hydrogen_bonds_accepted": 0, "angle_from_the_leaving_atom": 166}, {"atoms": "Hf6–O8", "group": "OH₂", "length_ang": 2.204, "bond_order": 0.41, "charge": -0.72, "hydrogen_bonds_accepted": 0, "angle_from_the_leaving_atom": 89}, {"atoms": "Hf6–O9", "group": "OH₂", "length_ang": 2.186, "bond_order": 0.44, "charge": -0.7, "hydrogen_bonds_accepted": 0, "angle_from_the_leaving_atom": 92}, {"atoms": "Hf6–F10", "group": "F", "length_ang": 1.983, "bond_order": 0.71, "charge": -0.56, "hydrogen_bonds_accepted": 0, "angle_from_the_leaving_atom": 105}, {"atoms": "Hf6–O11", "group": "OH₂", "length_ang": 2.181, "bond_order": 0.45, "charge": -0.69, "hydrogen_bonds_accepted": 0, "angle_from_the_leaving_atom": 89}]}], "ways_into_side_wells": [{"from": "intermediate 1", "to": "intermediate 2", "point": "saddle 3", "what": "Between the two ends of its descents, H23 moves from O14 to O12, H27 moves from O12 to O4 and H31 moves from O5 to O14.", "unstable_mode_per_cm": "629i", "that_mode_mostly_changes": ["O14–H23", "O12–H23"], "free_energy_at_25_C_kJ_per_mol": {"ωB97M-V": -125.8, "PBE0-D3(BJ)": -114.3, "r²SCAN-D4": -127.0, "LC-ωPBE-D3(BJ)": -124.0, "ωB97M-V in C-PCM": -155.8}, "energy_without_thermal_terms_by_ωB97M-V_kJ_per_mol": -200.2, "centre": "Hf6", "centre's_charge": 1.8, "centre's_neighbours": [{"atoms": "Hf6–O5", "group": "O(Al), which leaves", "length_ang": 1.987, "bond_order": 0.85, "charge": -0.94, "hydrogen_bonds_accepted": 1}, {"atoms": "Hf6–O7", "group": "OH₂", "length_ang": 2.265, "bond_order": 0.36, "charge": -0.72, "hydrogen_bonds_accepted": 0, "angle_from_the_leaving_atom": 86}, {"atoms": "Hf6–O8", "group": "OH₂", "length_ang": 2.275, "bond_order": 0.36, "charge": -0.7, "hydrogen_bonds_accepted": 0, "angle_from_the_leaving_atom": 160}, {"atoms": "Hf6–O9", "group": "OH", "length_ang": 1.993, "bond_order": 0.89, "charge": -0.85, "hydrogen_bonds_accepted": 0, "angle_from_the_leaving_atom": 103}, {"atoms": "Hf6–F10", "group": "F", "length_ang": 1.985, "bond_order": 0.7, "charge": -0.57, "hydrogen_bonds_accepted": 0, "angle_from_the_leaving_atom": 101}, {"atoms": "Hf6–O11", "group": "OH₂", "length_ang": 2.267, "bond_order": 0.35, "charge": -0.72, "hydrogen_bonds_accepted": 0, "angle_from_the_leaving_atom": 85}], "other_changing_bonds": [{"atoms": "O4–H27", "length_ang": 1.506, "bond_order": 0.19}, {"atoms": "O5–H31", "length_ang": 1.53, "bond_order": 0.17}, {"atoms": "O12–H23", "length_ang": 1.208, "bond_order": 0.42}, {"atoms": "O12–H27", "length_ang": 1.034, "bond_order": 0.64}, {"atoms": "O14–H23", "length_ang": 1.209, "bond_order": 0.42}, {"atoms": "O14–H31", "length_ang": 1.032, "bond_order": 0.65}]}], "net_reaction": {"about": "That bond's reaction with the neutral reagent, between separate molecules in the continuum with no explicit water, each at 1 mol/L but for water, which is pure. Against eight measured equilibria, ωB97M-V's net reactions are 28 kJ/mol (109%) too favourable for the four in which HF replaces a borate's OH, and 6 (47%) off on average for the rest. Against the NBS tables (Wagman et al., J. Phys. Chem. Ref. Data 11, Suppl. 2, 1982), ωB97M-V in SMD hydrates a lone HF 14 kJ/mol (43%) too weakly, and a water 4 kJ/mol (16%) too strongly, which by itself makes the side with HF too high.", "smiles": "F + [OH][Al]([OH])(<-[OH2])[O][Hf]([OH])([OH])[OH] >> [OH][Al]([OH])([OH])<-[OH2] + [OH][Hf]([OH])([OH])[F]", "free_energy_at_25_C_kJ_per_mol": {"ωB97M-V": -42.3, "PBE0-D3(BJ)": -37.2, "r²SCAN-D4": -40.4, "LC-ωPBE-D3(BJ)": -43.0, "CCSD(T)": -36.8, "ωB97M-V in C-PCM": -32.0}, "energy_without_thermal_terms_by_ωB97M-V_kJ_per_mol": -20.5}, "other_saddles_or_held_points": {"about": "These are the structures' own B3LYP-D4 energies, with no thermal terms, above the reactants' complex. None is on the paths above.", "list": [{"between": ["the products' complex", "an intermediate with the bond whole, and a new group other than water on the metal"], "is_a_saddle": true, "energy_kJ_per_mol": 14.8, "changing_bonds_ang": ["O–Hf 3.10"]}, {"between": ["intermediate 1", "an intermediate with the bond whole, and a new group other than water on the metal"], "is_a_saddle": true, "energy_kJ_per_mol": 15.2, "changing_bonds_ang": ["O–Hf 2.51", "O–H 1.20", "O–H 1.22"]}, {"between": ["the reactants' complex", "intermediate 2"], "is_a_saddle": true, "energy_kJ_per_mol": 44.5, "changing_bonds_ang": ["Hf–F 2.82"]}]}, "starts_in_the_search": 10488, "series": ["Hf(OH)₃ bound to a metal through O, in which what changes is the group that leaves", "Hf(OH)₃–OAl(OH)₂(H₂O) with each etchant"], "structures_ang": {"the separate cluster": ["O 2.698 0.356 -1.581", "Al 1.727 -0.053 -0.193", "O 2.852 -0.376 1.098", "O 0.810 -1.656 -0.574", "O 0.384 1.002 0.155", "Hf -1.538 0.841 0.334", "O -2.172 1.316 2.171", "O -1.667 -1.161 -0.019", "O -2.551 1.941 -0.985", "H 2.243 0.613 -2.394", "H 2.494 -0.584 1.971", "H 1.171 -2.514 -0.299", "H -0.192 -1.636 -0.383", "H -1.669 1.182 2.987", "H -2.398 -1.590 -0.488", "H -2.192 2.319 -1.800"], "the reactants' complex": ["O 1.489 -1.974 0.578", "Al 1.467 -0.234 -0.225", "O 1.409 1.385 -1.307", "O 1.323 0.649 1.361", "O -0.335 -0.454 -0.585", "Hf -2.140 0.711 -0.211", "O -2.939 -0.048 -1.903", "O -2.538 -1.154 0.982", "O -1.021 2.250 -1.015", "F -0.594 -2.511 1.726", "O -1.088 1.283 1.723", "O -3.774 1.590 0.434", "O 1.935 -1.156 -1.943", "O 3.427 -0.074 -0.115", "H 2.240 -2.200 1.147", "H 0.493 1.832 -1.229", "H 1.847 1.458 1.439", "H -1.115 3.156 -0.687", "H -2.429 -0.514 -2.579", "H -3.189 -1.120 1.699", "H 2.081 2.063 -1.137", "H 1.586 -0.765 -2.761", "H -0.081 1.039 1.660", "H -1.740 -1.718 1.308", "H -1.431 0.868 2.530", "H -0.542 -1.315 -0.975", "H -4.535 1.951 0.896", "H 1.757 -2.110 -1.992", "H 0.605 -2.223 1.091", "H 3.990 -0.635 -0.674", "H 3.841 -0.029 0.763"], "saddle 1": ["O -1.283 2.380 0.023", "Al -0.709 1.624 1.526", "O -1.905 0.531 2.231", "O 0.946 -2.488 1.095", "O 0.426 0.417 0.832", "Hf 0.209 -1.201 -0.598", "O -1.372 0.184 -1.439", "O 2.114 -2.179 -1.336", "O -1.558 -1.579 0.760", "F 2.736 -0.827 0.678", "O -0.668 -2.534 -1.743", "O 1.214 0.194 -1.983", "O 0.025 2.795 2.577", "O 0.744 2.736 -1.736", "H -2.012 3.015 0.039", "H -2.789 0.852 2.455", "H 1.798 -2.001 1.294", "H -2.367 -1.881 0.320", "H -2.260 -0.204 -1.477", "H 2.751 -1.807 -0.662", "H -1.814 -0.804 1.367", "H -1.464 1.070 -0.971", "H 0.393 -2.469 1.893", "H 2.161 -3.148 -1.282", "H -1.578 -2.787 -1.944", "H 1.063 1.197 -1.896", "H 1.376 0.365 1.070", "H 0.189 2.553 3.499", "H 2.146 0.053 -2.212", "H 1.480 3.204 -1.312", "H 0.008 2.741 -1.068"], "intermediate 1": ["O 1.276 0.633 -1.713", "Al 0.133 1.812 -1.070", "O 1.023 3.264 -0.640", "O -1.320 2.003 -2.032", "O -0.511 1.037 0.434", "Hf -0.232 -0.840 1.513", "O 0.173 -2.495 2.437", "O 1.166 -1.376 -0.131", "O -1.729 -1.696 0.172", "F -1.644 -0.153 2.721", "O 1.428 0.248 2.390", "O -0.239 -3.488 -1.238", "O -2.963 -0.068 -1.455", "O 2.315 2.539 1.627", "H 2.163 0.936 -1.950", "H 0.538 4.094 -0.540", "H -1.259 2.314 -2.946", "H -2.205 -1.066 -0.467", "H -1.188 1.573 0.876", "H 0.871 -2.176 -0.625", "H -1.370 -2.441 -0.375", "H -3.243 -0.507 -2.272", "H 2.181 3.216 2.308", "H 1.294 -0.630 -0.816", "H 1.764 1.168 2.087", "H -0.353 -3.574 -2.198", "H -0.115 -4.393 -0.911", "H -2.385 0.692 -1.742", "H 0.445 -3.309 2.871", "H 2.139 -0.201 2.872", "H 1.847 2.880 0.814"], "saddle 2": ["O -2.345 0.211 1.370", "Al -2.470 -0.052 -0.380", "O -1.442 -1.452 -0.808", "O -4.058 -0.331 -1.041", "O -1.630 1.419 -0.923", "Hf 1.214 1.489 -0.008", "O 2.993 0.247 0.288", "O 0.230 0.260 1.514", "O -0.352 2.931 0.613", "F 2.376 2.670 1.066", "O 0.860 -0.321 -1.283", "O 1.465 2.426 -1.719", "O 0.242 -2.400 1.089", "O 2.866 -2.332 0.367", "H -2.722 -0.454 1.962", "H -1.757 -2.065 -1.488", "H -4.739 0.343 -0.912", "H -1.130 2.542 0.095", "H 3.654 0.531 0.940", "H -0.788 0.312 1.577", "H -0.600 2.982 1.551", "H -0.144 -3.002 1.743", "H 1.008 -0.196 -2.233", "H 0.400 -0.720 1.484", "H -0.021 -0.810 -1.177", "H -1.629 1.650 -1.862", "H 1.093 2.350 -2.607", "H -0.462 -2.220 0.413", "H 2.967 -0.773 0.283", "H 3.010 -2.750 -0.496", "H 1.913 -2.486 0.583"], "the products' complex": ["O -1.332 -1.457 -0.869", "Al -2.650 -0.300 -0.516", "O -4.240 -0.922 -0.874", "O -2.312 0.148 1.163", "O -2.408 1.207 -1.433", "Hf 1.411 1.586 0.016", "O 3.060 0.290 0.620", "O 0.236 0.371 1.420", "O -0.444 2.498 -0.591", "F 2.420 2.201 -1.574", "O 0.820 -0.070 -1.358", "O 1.857 3.006 1.246", "O 0.294 -2.313 1.097", "O 2.905 -2.263 0.401", "H -1.498 -2.118 -1.556", "H -4.493 -1.777 -0.501", "H -2.858 0.836 1.568", "H -0.760 3.313 -0.171", "H 3.569 0.493 1.421", "H 0.426 -0.602 1.454", "H -1.272 1.975 -0.983", "H -0.386 -2.141 0.391", "H -0.007 -0.641 -1.212", "H -0.784 0.398 1.364", "H 0.977 -0.010 -2.312", "H -2.488 1.196 -2.397", "H 2.055 3.728 1.848", "H -0.110 -2.918 1.736", "H 3.029 -0.729 0.511", "H 1.947 -2.417 0.602", "H 3.036 -2.568 -0.510"], "intermediate 2": ["O 1.042 -1.763 1.184", "Al -0.601 -1.384 1.776", "O -1.654 -2.785 1.549", "O -0.534 -0.680 3.395", "O -1.272 -0.146 0.731", "Hf -0.785 0.879 -0.807", "O 0.323 1.942 -2.490", "O 1.086 -0.281 -0.919", "O -1.599 -0.624 -2.169", "F -2.326 2.083 -1.136", "O 0.187 2.321 0.509", "O 0.513 1.768 3.008", "O 2.918 1.264 -2.245", "O -2.338 -2.836 -1.064", "H 1.775 -1.640 1.803", "H -1.370 -3.641 1.898", "H -0.125 -1.184 4.112", "H -2.188 -0.400 -2.906", "H 1.310 1.847 -2.535", "H 1.922 0.105 -1.265", "H -1.901 -1.514 -1.763", "H 3.520 1.861 -1.773", "H -1.914 -3.607 -1.469", "H 1.243 -0.881 -0.110", "H 0.322 2.125 1.504", "H 0.048 2.398 3.579", "H 0.120 0.873 3.220", "H 3.427 0.925 -2.999", "H 0.100 2.853 -2.741", "H 0.833 2.985 0.221", "H -2.079 -2.865 -0.098"], "saddle 3": ["O -2.306 -0.126 0.852", "Al -1.226 1.259 0.580", "O -0.286 1.463 2.075", "O -2.030 2.742 0.061", "O -0.144 0.674 -0.686", "Hf 1.100 -0.876 -0.688", "O 1.575 -0.287 1.448", "O 2.201 -2.727 0.044", "O 0.707 -1.749 -2.436", "F 2.780 -0.010 -1.293", "O -0.620 -2.007 0.260", "O -1.857 3.575 -2.325", "O 2.079 -2.679 2.727", "O -0.340 1.814 -2.969", "H -2.818 -0.169 1.671", "H 0.082 2.338 2.263", "H -2.679 3.160 0.644", "H -0.031 -2.303 -2.721", "H 1.709 -1.005 2.106", "H 2.209 -2.892 1.024", "H -0.762 1.200 -3.593", "H 1.367 -3.165 3.173", "H -1.098 2.722 -2.720", "H 2.000 -3.570 -0.393", "H -1.362 -1.387 0.573", "H -1.411 4.439 -2.349", "H -1.972 3.319 -1.329", "H 2.873 -2.829 3.265", "H 0.927 0.388 1.826", "H -0.428 -2.624 0.983", "H -0.243 1.311 -2.074"]}, "run_times": ["search by a learned potential (OrbMol-v2) plus a model of solvation (31 atoms): 683 s on 32 vCPUs (AMD EPYC).", "convergence of saddles, with the descents to their ends, by B3LYP-D4 in C-PCM water, in PySCF, 10 runs (31 atoms): 550 to 1,646 s each on 16 vCPUs (AMD EPYC, Intel Xeon).", "relaxation of the lowest candidates by B3LYP-D4 in C-PCM water, in PySCF, 6 runs (31 atoms): 125 to 865 s each on 16 vCPUs (AMD EPYC, Intel Xeon).", "search by a learned potential (OrbMol-v2) plus a model of solvation, 5 runs (15 to 31 atoms): 162 to 2,643 s each on 16 vCPUs (AMD EPYC, Intel Xeon).", "vibrations by B3LYP-D4 in C-PCM water, in PySCF, 9 runs (31 atoms): 744 to 1,401 s each on 32 vCPUs (AMD EPYC, Intel Xeon).", "def2-TZVPD single points in PySCF, in four functionals in SMD water, and in ωB97M-V also in C-PCM and a vacuum, 14 runs (31 atoms): 787 to 1,482 s each on 8 vCPUs (AMD EPYC, Intel Xeon).", "relaxation of the lowest candidates by B3LYP-D4 in C-PCM water, in PySCF (16 atoms): 334 s on 8 vCPUs (AMD EPYC).", "vibrations by B3LYP-D4 in C-PCM water, in PySCF (16 atoms): 276 s on 16 vCPUs (Intel Xeon).", "relaxation of the lowest candidates by B3LYP-D4 in C-PCM water, in PySCF, 8 runs (2 to 15 atoms): 12 to 165 s each on 4 vCPUs (AMD EPYC, Intel Xeon).", "vibrations by B3LYP-D4 in C-PCM water, in PySCF, 4 runs (2 to 15 atoms): 7 to 311 s each on 4 vCPUs (AMD EPYC).", "search by a learned potential (OrbMol-v2) plus a model of solvation, 3 runs (2 to 10 atoms): 11 to 249 s each on 4 vCPUs (AMD EPYC).", "def2-TZVPD single points in PySCF, in four functionals in SMD water, and in ωB97M-V also in C-PCM and a vacuum, 5 runs (2 to 16 atoms): 11 to 595 s each on 4 vCPUs (AMD EPYC)."]}